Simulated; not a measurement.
{"formula": "BaSe", "space_group": "Fm-3m", "property": "barrier to an atom's migration", "of": {"atom": "Se", "mechanism": "interstitial", "path": "the easiest"}, "method": {"name": "HSE06 in a supercell, on paths from nudged elastic bands in the learned potential PET-MAD", "program": "The DFT code, with UPET 0.3.1 and ASE 3.30 for the paths", "known_error": "In our tests on 21 barriers of charged defects in insulators, nearly all of them vacancies, HSE06 missed the measured one by 0.16 eV on average and was too low in 17, where r²SCAN missed by 0.13 eV; none of those defects was neutral."}, "notes": ["The barrier is the least energy, above the lowest form of one isolated interstitial, at which the hops that were found join into an endless path. The energy to make the interstitial, its binding to other defects, and zero-point motion are left out.", "The supercell has 54 atoms and repeats every 14.0 Å, with the crystal's lattice held. The supercell is neutral, but its interstitial may pass charge to the crystal's bands, and a real one may be charged. The lattice is r²SCAN+rVV10's, and HSE06's own could give another barrier. Nothing is added to HSE06 for the dispersion forces that the ground state's method has.", "The potential's own figures, the hops' lengths, the neighbours at the saddle and the size corrections come from structures that the learned potential PET-MAD relaxed and DFT didn't. The potential was trained on r²SCAN.", "Each energy has its own size correction, for the strain between the defect and its periodic copies, which the potential finds in a cell of 324 atoms.", "HSE06 samples the supercell's whole zone with one special k-point.", "For such a defect a potential can be much farther from DFT than for a simple ion in a salt.", "The search follows a limited number of forms and hops, and can miss a lower path.", "Fixed settings of the search for hops, unless a run says otherwise: BFGS relaxes the defect's forms to 0.015 eV/Å or for 150 steps, whichever comes first. Each hop is first relaxed halfway along, in up to 5 of the roomiest ways past the atoms in between. Only hops that may bear on a barrier, and a few more, get a band, by one of those ways. Another way gets one only if its middle lies below that band's top, so a lower way can be missed. A band starts with 5 to 9 images between its ends, and has springs of 1 eV/Å² and the improved tangent. FIRE moves it to 0.3 eV/Å or for 25 steps, and then, with its top image climbing and looser limits for the others, to 0.04 eV/Å or for 80 steps. A band that passes a resting place is split there. A top image that hasn't settled is then moved on its own, by BFGS. A hop is given up if its ends relax to other places, if over 0.12 eV/Å is left on its top image, or if an atom jumps over 2.2 Å between images. In a larger cell BFGS relaxes each form and saddle to 0.01 eV/Å or for 110 steps, with a saddle kept from moving along its unstable mode, or along its band if none is found. It counts as lost there if its fastest atom's distance to one of its 4 nearest neighbours changes by over 0.3 Å. Any band still running 120 minutes into the search is stopped, and so is any relaxation at 180 minutes.", "Fixed settings of the denser bands in PET-MAD: up to 12 hops that still have no saddle, and may decide the easiest path or the barrier that was asked for, get such bands from two starts, and keep the lower. Those have 7 to 35 images between their ends, whatever number the run has set, and springs of 5 eV/Å². FIRE moves them whole for up to 250 steps, and only then do their top images climb, by BFGS. They are given up 220 minutes into the search, and in this potential the search's other two limits on time are 180 minutes longer than usual.", "Fixed settings of DFT's correction of a hop: it takes up to 10 quasi-Newton steps, which start from the potential's force constants and move no atom over 0.2 Å. They end once the next is predicted to change the energy by under 0.02 eV, or 0.06 after the last that is allowed, and that change is added. A saddle whose first forces reach 0.15 eV/Å (rms) is also tested by a step off it, if any step is left. HSE06 takes its own such steps after the semilocal functional's, from that one's geometry and force constants wherever it has settled the cell.", "The remaining notes are on the crystal's structure and ground state.", "The gap in r²SCAN+rVV10 is typically 20 to 30% too narrow, by our tests."], "caution": "Some of these results are doubtful; see the notes after them.", "structure": {"cell": {"a": 6.609}, "sites": [["Ba", "4a", 0, 0, 0], ["Se", "4b", 0.5, 0.5, 0.5]], "relaxed_in": "r²SCAN+rVV10", "starting_structure": "a measured one from the Crystallography Open Database"}, "values": {"barrier_eV": 0.08, "path_crosses_the_crystal": "along ⟨110⟩, or along a like direction in a separate row", "hops_calculated_in_DFT": [{"between": "two like forms of the interstitial", "atoms_move_by_Å": [2.32, 1.19, 1.16], "saddle_above_the_lowest_form_eV": 0.08}], "neighbours_of_the_atom_that_moves_farthest": {"at_the_limiting_saddle": "2 Ba at 2.91 Å and 2 Se at 2.61 to 2.65 Å", "nearest_other_atom_there": "Ba at 3.86 Å", "nearest_Ba_there_had_they_not_moved": "2.34 Å"}, "size_correction_in_the_barrier_eV": 0.05, "by_the_learned_potential_alone": {"barrier_eV": 0.16, "energies_along_the_limiting_hop_without_size_correction_eV": [0.01, 0.04, 0.09, 0.12, 0.09, 0.04, 0.01], "limiting_hop_bows_by_Å": 0.0}}, "ground_state": {"method": "r²SCAN+rVV10", "program": "dft", "energy_above_hull_meV_per_atom": 0, "magnetic_order": "none"}, "notes_on_the_results": {"notes": ["As the potential relaxes it, without DFT, the interstitial is a pair of Se atoms 2.35 Å apart, in place of one on a site of Se.", "For the interstitial and the saddle, DFT's energy is that of a structure which the potential relaxed and DFT didn't, since DFT's forces on it were already small.", "For comparison, r²SCAN+rVV10 by the DFT code puts the limiting saddle 0.01 eV above the same form of the interstitial, with the same correction for the cell's size, where HSE06 has 0.08. r²SCAN+rVV10's forces were already small for the interstitial and the saddle, which it left as the potential had relaxed them.", "The interstitial and the saddle were both started with a spin, and ended with none.", "On the interstitial and the saddle as the potential had relaxed them, HSE06 found forces of 0.05 and 0.05 eV/Å (rms), for which the change from relaxing, under 0.02 eV, was only estimated.", "Of 7 candidate hops, the potential has a finished band for each. With no correction for the cell's size, it has the limiting hop's top at 0.12 eV. The lowest hops that this calculation left to the potential are one in which the interstitial only turns in place, 2 atoms moving by 1.19 and 1.16 Å, with its top at 0.35 eV; one in which the interstitial only turns in place, 2 atoms moving by 1.68 and 1.64 Å, at 0.44 eV.", "HSE06's barrier was sought only for the easiest path. In the semilocal functional, the easiest path takes 0.01 eV, and joining hops into one network in all three directions takes 0.30 eV, by a calculation that rests partly on structures which only the potential relaxed.", "In the supercell the potential has 0.12 eV for the saddle that limits its own easiest path, and on the same structures, with no atom moved, a second potential, PET-OMat, has −0.02 eV."]}, "run_times": {"this_property": ["HSE06 single point (2 atoms, 4×4×4 k-mesh): 5 s on 16 vCPUs (Intel Xeon).", "HSE06 single point, 2 runs (55 atoms, 1 k-point, spin-polarised): 1.9 to 3.5 min each on 32 vCPUs (Intel Xeon).", "r²SCAN+rVV10 single point (2 atoms, 4×4×4 k-mesh): 4 s on 4 vCPUs (Intel Xeon).", "r²SCAN+rVV10 single point, 2 runs (55 atoms, 1 k-point, spin-polarised): 42 to 44 s each on 16 vCPUs (Intel Xeon).", "The learned potential PET-MAD, relaxations and nudged elastic bands for an interstitial's hops, then single points of the smaller cell in PET-OMat (55 atoms, at least 7 paths, minima and saddles relaxed again with 325 atoms): 7.1 min on 16 vCPUs (AMD EPYC).", "The learned potential PET-MAD, finite-difference Hessian to precondition DFT's steps, 2 runs (55 atoms): 28 to 42 s each on 4 vCPUs (AMD EPYC).", "Together these used 5.3 vCPU-hours."]}}